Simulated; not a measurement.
{"formula": "KErS2", "space_group": "R-3m", "property": "dielectric response", "method": {"name": "r²SCAN perturbation theory for the field, and r²SCAN+rVV10 finite displacements for the vibrations, at 0 K", "program": "our DFT code", "known_error": "In our tests against measurements, in r²SCAN, electronic permittivities of main-group and closed-shell compounds were typically 4% too high (65 crystals), and static ones under 20 were 4% off (85, mostly measured at room temperature), but no tested crystal had 4f in the core without being an oxide."}, "notes": ["The indices and the reflectance, at normal incidence, hold well below the gap and above the vibrations, and the polarisability is by Clausius and Mossotti's relation. A single permittivity is a mean over directions, and the single index and the reflectance follow from the mean electronic permittivity. The principal indices are listed lowest first, and the birefringence is their spread.", "Tensors have x along a and y in the plane of a and b, and a Born tensor is that of the atom at its site's listed position, with a row for each direction of the field.", "The listed frequencies are harmonic, at Γ and transverse, with each degenerate set given once. Stability away from Γ wasn't calculated.", "The remaining notes are on the crystal's structure and ground state.", "Er is calculated as trivalent, with its 4f electrons held in the core, so their moment and levels are left out. Its PAW file is pslibrary's, regenerated with an added f projector that was set by agreement with VASP.", "The gap in r²SCAN+rVV10 is usually too narrow, but the 4f levels that are left out, above all Pr's and Tb's, can really lie inside a wide gap, and make the real one narrower still."], "values": {"static_permittivity": 10.8, "electronic_permittivity": 4.49, "ionic_permittivity": 6.26, "refractive_index": 2.12, "principal_refractive_indices": [1.952, 2.199, 2.199], "birefringence": 0.247, "reflectance_below_the_gap": 0.129, "electronic_polarisability_Å3_per_formula_unit": 12.8, "static_permittivity_tensor": [[12.7, 0, 0], [0, 12.7, 0], [0, 0, 6.87]], "electronic_permittivity_tensor": [[4.83, 0, 0], [0, 4.83, 0], [0, 0, 3.81]], "born_charges_e": [{"site": "K", "mean": 1.23, "tensor": [[1.0, 0, 0], [0, 1.0, 0], [0, 0, 1.68]]}, {"site": "Er", "mean": 3.43, "tensor": [[4.19, 0, 0], [0, 4.19, 0], [0, 0, 1.89]]}, {"site": "S", "mean": -2.33, "tensor": [[-2.6, 0, 0], [0, -2.6, 0], [0, 0, -1.79]]}], "infrared_active_frequencies_cm-1": [105, 173, 188, 248], "permittivity_that_each_adds": [0.15, 0.45, 5.08, 0.57], "other_optical_frequencies_cm-1": [223, 285], "highest_polar_longitudinal_frequency_cm-1": 307}, "structure": {"cell": {"a": 3.978, "c": 21.777}, "sites": [["K", "3a", 0, 0, 0], ["Er", "3b", 0, 0, 0.5], ["S", "6c", 0, 0, 0.2341]], "relaxed_in": "r²SCAN+rVV10", "starting_structure": "a measured one from the Crystallography Open Database"}, "ground_state": {"method": "r²SCAN+rVV10", "program": "our DFT code", "energy_above_hull_meV_per_atom": 0, "magnetic_order_without_4f_moments": "none"}, "notes_on_the_results": {"notes": ["Of the 6.26 that the ions add to the mean permittivity, 5.08 comes from the vibration at 188 cm⁻¹ (kinetic energy 76% S and 15% Er) and 0.57 from that at 248 cm⁻¹ (73% S and 27% Er). The lowest vibration that adds 0.1 or more is at 105 cm⁻¹ (76% K and 23% Er), and adds 0.15. The polar vibrations' mean frequency, weighted by what each adds and taken over inverse squares, is 185 cm⁻¹.", "The lowest optical vibration's kinetic energy is 76% K and 23% Er, and the highest one's 100% S.", "The structure's symmetry forbids piezoelectricity."]}, "run_times": {"this_property": ["Our DFT code, r²SCAN+rVV10 finite-difference Γ-point phonons with their ground state (4 atoms, 108 k-points): 3.2 min on 4 vCPUs (AMD EPYC).", "Our DFT code, r²SCAN DFPT permittivity and Born charges with their ground state (4 atoms, 108 k-points, 256-point k-mesh for the field's response in a reduced basis, 400-point k-mesh for the sum of the electric susceptibility): 85 s on 4 vCPUs (AMD EPYC).", "Together these used 18 vCPU-minutes."]}}